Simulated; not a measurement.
{"formula": "Ba2Ag4Zn3Al", "space_group": "P-4m2", "property": "relaxed structure and formation energy", "method": {"name": "r²SCAN", "program": "dft", "known_error": "On alloys and other crystals with few anions or none in our tests, it missed measured formation enthalpies by 0.05 eV per atom and volumes by 1.5% on average. Its competing phases and elements may have used any of our builds. Put on one zero, their energies agreed within 0.13 meV per atom in nine of ten, but about one magnetic run in fifty ended in another state."}, "notes": ["A learned potential took the relaxation's first steps, and DFT finished it. No distortion of lower symmetry was looked for, except any that an order of spins or orbitals brings, so the crystal may be unstable against one.", "The hull is built from a list of measured and predicted phases of these elements, in the same method. Most of those were relaxed by a learned potential and then loosely by DFT, which in a few left the potential's cell as it was.", "In our tests the cohesive energies of 22 transition metals missed by 0.4 eV per atom on average, and a compound carries its elements' errors in proportion.", "The states at the Fermi level are averaged over about 0.1 eV.", "A label such as Ag1 counts that element's sites, in the structure's order.", "The formation energy is relative to bcc Ba, fcc Ag, hcp Zn and fcc Al.", "Our list of phases has no other structure of this formula, so none was compared."], "structure": {"cell": {"a": 4.709, "c": 10.525}, "sites": [["Ba", "2g", 0, 0.5, 0.2459], ["Ag", "1a", 0, 0, 0], ["Ag", "1b", 0.5, 0.5, 0], ["Ag", "2g", 0, 0.5, 0.6217], ["Zn", "1c", 0.5, 0.5, 0.5], ["Zn", "2g", 0, 0.5, 0.8789], ["Al", "1d", 0, 0, 0.5]], "relaxed_in": "r²SCAN", "before_relaxation": {"source": "a calculated one from the Alexandria database", "space_group": "P-4m2", "cell": {"a": 4.743, "c": 10.704}, "sites": [["Ba", "2g", 0, 0.5, 0.2484], ["Ag", "1a", 0, 0, 0], ["Ag", "1b", 0.5, 0.5, 0], ["Ag", "2g", 0, 0.5, 0.621], ["Zn", "1c", 0.5, 0.5, 0.5], ["Zn", "2g", 0, 0.5, 0.8752], ["Al", "1d", 0, 0, 0.5]]}}, "values": {"formation_energy_eV_per_atom": -0.197, "energy_above_hull_meV_per_atom": 71, "cohesive_energy_eV_per_atom": 2.55, "band_gap_eV": 0.0, "states_at_fermi_level_per_eV_per_atom": 0.46, "unenhanced_sommerfeld_coefficient_mJ_per_K2_per_mol_of_atoms": 1.09, "density_g_per_cm3": 6.61, "volume_Å3_per_atom": 23.34, "magnetic_order": "none", "dimensions_of_bonding": 3, "is_polar": false, "nearest_neighbours_Å": {"Ag–Al": 2.68, "Ag–Zn": 2.68, "Ba–Ag": 3.5}, "neighbours": {"Ba": "8 Ag (4 at 3.50 and 4 at 3.61 Å), 6 Zn (2 at 3.56 and 4 at 3.58 Å) and 2 Al at 3.56 Å", "Ag1 and Ag2": "4 Zn at 2.68 Å, 4 Ag at 3.33 Å and 4 Ba at 3.50 Å", "Ag3": "3 Zn (2 at 2.68 and 1 at 2.71 Å), 2 Al at 2.68 Å and 4 Ba at 3.61 Å", "Zn1": "4 Ag at 2.68 Å, 4 Al at 3.33 Å and 4 Ba at 3.56 Å", "Zn2": "5 Ag (4 at 2.68 and 1 at 2.71 Å) and 4 Ba at 3.58 Å", "Al": "4 Ag at 2.68 Å, 4 Zn at 3.33 Å and 4 Ba at 3.56 Å"}, "lowest_mixture_of_other_formulas": [{"formula": "BaAg2", "space_group": "P6/mmm", "share_of_atoms": 0.375, "formation_energy_eV_per_atom": -0.291, "structure_is_from": "the Materials Project"}, {"formula": "BaZn13", "space_group": "Fm-3c", "share_of_atoms": 0.306, "formation_energy_eV_per_atom": -0.216, "structure_is_from": "the Materials Project"}, {"formula": "BaAg3Al2", "space_group": "Cmcm", "share_of_atoms": 0.3, "formation_energy_eV_per_atom": -0.292, "structure_is_from": "OQMD"}, {"formula": "BaZn5", "space_group": "Cmcm", "share_of_atoms": 0.019, "formation_energy_eV_per_atom": -0.26, "structure_is_from": "the Materials Project"}], "energy_above_that_mixture_meV_per_atom": 71}, "notes_on_the_results": {"notes": ["The BaAg₂ in the mixture lies 7 meV per atom below a measured form, which is in space group Imma (COD 2009180).", "No lower state came from starting with parallel spins."]}, "run_times": {"relaxation_and_ground_state": ["The learned potential PET-MAD, first guess at the structure, which DFT may not use (10 atoms): 10 s on 4 vCPUs (AMD EPYC).", "r²SCAN single point, 5 runs (10 atoms): from 12 s (144 k-points, light settings) to 30 s (384 k-points) on 4 vCPUs (AMD EPYC), summing to 1.8 min.", "r²SCAN relaxation, 2 runs (10 atoms, 5 steps): 12 s (192 k-points) and 23 s (384 k-points) on 16 vCPUs (AMD EPYC).", "r²SCAN single point with band energies (10 atoms, 196 k-points, bands at 121 k-points): 14 s on 16 vCPUs (AMD EPYC).", "Together these used 21 vCPU-minutes."]}}